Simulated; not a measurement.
{"step": "BBr3* → BBr2* + Br*", "face": "W(110)", "about": "Part of a network of reactions for the thermal atomic layer deposition of W on itself. The slab was cut from the crystal at rev-vdW-DF2's lattice (a = 3.172 Å), and is 6.7 Å thick, with its lowest 50% of atoms held. In rev-vdW-DF2's tests of this slab with Cl, CO and an adatom, a finer k-mesh than the energies' moved an energy of adsorption by up to 0.04 eV (2.1%), a wider cell (where the site was the same) by 0.010 eV (0.5%), and more held layers by 0.02 eV (0.8%), where the percentages are of those energies' mean size.", "method": "Plane-wave PAW DFT in our DFT code. rev-vdW-DF2 made the structures and vibrations, from starts that learned potentials proposed, and r²SCAN+rVV10, optB88-vdW and RPBE are single points on those structures. optB88-vdW is close kin to rev-vdW-DF2, so their agreement shows little, and RPBE has no dispersion, so it binds large fragments too weakly. A star marks what is adsorbed. Each fragment is alone in its cell on a clean face, where a film that grows is crowded and rough. Energies are electronic, with no zero-point energy unless they say so. The slab is W64, with its lowest 32 atoms held, in a cell of 1.14 nm² by 25 Å, with a dipole correction. Its k-mesh is 3×3 for structures and 3×3 for energies, which are extrapolated from a Gaussian smearing of 0.2 eV. Each energy had a search for lower electronic states. rev-vdW-DF2's also tested for a magnet, and the other methods have spin only where it found one. Wavenumbers are with the slab held still, so by the reduced mass the stretch of a bond to one of its atoms is too low, by up to about half where that atom is much the lighter. Reactants and products are each at their lowest found, and apart, from runs that aren't among those timed here. Free molecules and solids were relaxed in rev-vdW-DF2 too, in cells and meshes of their own, and each method has one cutoff for them and the slab. Atoms count as bonded within 1.22 times the sum of their covalent radii plus 0.1 Å, and hollows of different stacking aren't told apart.", "search": "The learned potential PET-MAD began 18 scans and 40 guesses with the bonds half made, and refined the lowest, which it also tried at 24 other places. Another learned potential climbed from 32 copies of the lowest tops. DFT tried 2 of the lowest paths, and a lower one may exist. Moves between sites and conformers are taken to be faster than the step. One calculator jumped between all these structures, which is the likely cause of any warning on its trajectory's energy.", "known_errors": ["Against 15 barriers of small molecules on Ru, Rh, Ir and NiAl, derived from measurements (three are those of functionals that match molecular beams, one of them RPBE), the mean absolute error was 0.41 eV (46% of the mean size) in rev-vdW-DF2, 0.50 (55%) in r²SCAN+rVV10, 0.35 (39%) in optB88-vdW and 0.16 (18%) in RPBE. On average rev-vdW-DF2 put the 7 from the gas 0.56 eV (77%) too low, the 5 splittings on the surface 0.29 eV (31%) too low and the 3 recombinations 0.28 eV (22%) too high. In rev-vdW-DF2, 29 differences between them of over 0.2 eV (0.87 on average) were 58% off, and 86% had the right sign. So rev-vdW-DF2 missed our pass mark (0.2 eV and 25%, with differences under 50% off and 85% right in sign). RPBE met it. Trends between faces are barely tested. No measured case had a halogen, a precursor or a large ligand, or was on Mo or a silicide.", "A random 162 steps were searched again on PET-MAD alone, about three times as hard and from another seed. In rev-vdW-DF2 its top was over 0.1 eV lower (about 14% of a typical barrier) in 24, and that much higher in 11. Only 10 of the lower ones were converged saddles that lead to the products, and those were at most 0.5 eV lower.", "As a test of the program alone, VASP made r²SCAN+rVV10 single points on the same structures for 1099 steps of smaller fragments without spin. Its barriers differed from our DFT code's by a mean 0.004 eV (0.6% of their mean size), and by at most 0.03."], "outcome": "The top is a saddle that was converged on DFT's forces, with a negative curvature along its mode. DFT relaxations from its two sides gave the structures before and after it. Those could stop at 0.05 eV/Å, so either may be a shelf and no true minimum. The saddle's mode hardly changes the reacting B–Br distance, so it's mainly another motion, such as a turn, a slide or an approach to the slab.", "top_above_the_reactants_eV": {"rev-vdW-DF2": 0.07, "r²SCAN+rVV10": 0.09, "optB88-vdW": 0.06, "RPBE": 0.12, "range": "0.06 eV, of values near zero (0.03 eV without RPBE)"}, "top_above_the_free_molecule_eV": {"rev-vdW-DF2": -0.73, "r²SCAN+rVV10": -0.87, "optB88-vdW": -0.76, "RPBE": 0.21, "range": "1.08 eV, 168% of their mean size (0.14 eV without RPBE)", "signs": "differ, but only by RPBE's"}, "reaction_energy_eV": {"rev-vdW-DF2": -3.04, "r²SCAN+rVV10": -3.38, "optB88-vdW": -2.88, "RPBE": -2.57, "range": "0.81 eV, 27% of their mean size (0.50 eV without RPBE)", "signs": "agree"}, "rates": {"about": "By transition-state theory, at kT/h over the highest in free energy of the top and the two sides, with no tunnelling, diffusion or count of equivalent paths. Where two fragments meet, a constant is per site, and is to be multiplied by both coverages. The adsorbate's atoms vibrate harmonically on a rigid slab, with imaginary modes and those under 50 cm⁻¹ raised to that, which understates the entropy of what is loosely bound.", "°C": [200, 300, 400], "forward": {"rev-vdW-DF2_zero_point_change_to_the_top_eV": -0.01, "rev-vdW-DF2_prefactor_over_the_top_at_300_°C_per_s": "1.9e+12", "log10_rate_constant_per_s": {"rev-vdW-DF2": [11.6, 11.7, 11.8], "r²SCAN+rVV10": [11.4, 11.6, 11.7], "optB88-vdW": [11.7, 11.8, 11.9], "RPBE": [11.0, 11.3, 11.4], "range": [0.7, 0.5, 0.5], "range_without_RPBE": [0.3, 0.2, 0.2]}}, "backward": {"rev-vdW-DF2_zero_point_change_to_the_top_eV": 0.03, "rev-vdW-DF2_prefactor_over_the_top_at_300_°C_per_s": "2.4e+12", "log10_rate_constant_per_s": {"rev-vdW-DF2": [-21.1, -15.2, -11.2], "r²SCAN+rVV10": [-24.7, -18.3, -13.7], "optB88-vdW": [-19.2, -13.7, -9.9], "RPBE": [-16.6, -11.6, -8.0], "range": [8.1, 6.7, 5.7], "range_without_RPBE": [5.5, 4.6, 3.8]}}, "from_the_gas": {"about": "Of an ideal gas that is trapped at every collision, and then either leaves or takes this step, on 15 sites a nm².", "collisions_per_site_and_s_at_10_Pa": [5100.0, 4600.0, 4300.0], "log10_chance_per_collision": {"rev-vdW-DF2": [0.0, 0.0, 0.0], "r²SCAN+rVV10": [0.0, 0.0, 0.0], "optB88-vdW": [0.0, 0.0, 0.0], "RPBE": [-7.2, -6.6, -6.1], "range": [7.2, 6.6, 6.1], "range_without_RPBE": [0.0, 0.0, 0.0]}}}, "in_rev-vdW-DF2": {"apart": {"BBr3*": "Br to 1 W (×2)", "Br*": "Br to 3 W", "BBr2*": "Br to 1 W; B to 3 W; Br to 2 W"}, "along_the_path": {"before": {"eV_against_the_top_on_the_structures_mesh": -0.01, "parting_B2–Br4_Å": 1.89, "bonded": "Br to 1 W (×2)"}, "top": {"eV_against_the_top_on_the_structures_mesh": 0.0, "parting_B2–Br4_Å": 1.89, "bonded": "Br to 1 W (×2)"}, "after": {"eV_against_the_top_on_the_structures_mesh": -2.92, "parting_B2–Br4_Å": 3.53, "bonded": "Br to 1 W (×2); B to 3 W; Br to 3 W"}}, "at_the_top": {"bonds_to_the_slab_Å": {"Br1–W(s)": [2.79], "Br3–W(s)": [2.79]}, "own_bonds_Å": {"Br1–B2": 1.94, "B2–Br3": 1.94, "B2–Br4": 1.89}, "bader_charge_e": -0.09, "bader_charges_e": {"Br1": -0.48, "B2": 1.36, "Br3": -0.48, "Br4": -0.49}, "work_function_eV": {"clean": 5.02, "with_it": 4.31}, "d_band_centre_of_the_bonded_atoms_when_clean_eV": 0.0, "largest_move_of_a_slab_atom_Å": 0.05, "wavenumbers_cm-1": "25i 20 23 35 69 81 148 149 243 245 701 786", "structure_Å": "Br1 0.00 0.00 2.84; B2 -1.51 -1.00 3.53; Br3 -1.95 -2.76 2.84; Br4 -2.58 -0.25 4.91; W(s) 0.05 -0.16 0.05; W(s) -1.79 -2.75 0.05"}}, "notes": ["No barrier was sought between the gas and its adsorbed state."], "run_times": ["a search for a fragment's poses with the learned potential PET-MAD (68 atoms): 357 s on 16 vCPUs (AMD EPYC).", "a search for a step's saddles with the learned potential PET-MAD (68 atoms): 717 s on 16 vCPUs (AMD EPYC).", "rev-vdW-DF2 search for a saddle and its ends in our DFT code, with the learned potential PET-MAD choosing the steps (68 atoms): 1,641 s on 16 vCPUs (Intel Xeon).", "rev-vdW-DF2 relaxation of a slab in our DFT code (64 atoms): 78 s on 16 vCPUs (Intel Xeon).", "rev-vdW-DF2 single point on a slab in our DFT code, with a search for lower electronic states, 3 runs (64 to 68 atoms): 122 to 624 s each on 16 vCPUs (AMD EPYC, Intel Xeon).", "r²SCAN+rVV10 single point on a slab in our DFT code, with a search for lower electronic states, 2 runs (64 to 68 atoms): 151 to 262 s each on 16 vCPUs (AMD EPYC, Intel Xeon).", "optB88-vdW single point on a slab in our DFT code, with a search for lower electronic states, 2 runs (64 to 68 atoms): 45 to 48 s each on 16 vCPUs (AMD EPYC).", "RPBE single point on a slab in our DFT code, with a search for lower electronic states, 2 runs (64 to 68 atoms): 29 to 41 s each on 16 vCPUs (AMD EPYC).", "searches for saddles and their ends with a learned potential, and not DFT (68 atoms): 36 s on one shared H100.", "rev-vdW-DF2 force constants of an adsorbate by finite differences in our DFT code (68 atoms): 542 s on 16 vCPUs (AMD EPYC)."]}